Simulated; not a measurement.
{"formula": "Zr2NiPdSn2", "space_group": "Pm", "property": "band gap", "method": {"name": "HSE06, without phonons or spin–orbit coupling, but for the values that name the coupling", "program": "dft", "known_error": "In our tests on eight compounds of Cr, Fe, Co or Ni without moments, HSE06's gap was always wider than the measured one, by 0.5 to 2.3 eV, about as much as it lay above plain r²SCAN's."}, "notes": ["The change that spin–orbit coupling makes to the gap is from HSE06 made self-consistent with it.", "Coordinates of k are in the reciprocal axes of the conventional cell."], "values": {"band_gap_eV": 0.41, "gap_type": "indirect", "valence_top_at": "Γ", "conduction_bottom_at": "zone-boundary point k = (0.5, 0.5, −0.5)", "least_direct_gap_eV": 0.51, "least_direct_gap_at": "Γ", "band_gap_with_spin_orbit_eV": 0.39, "least_direct_gap_with_spin_orbit_eV": 0.5}, "structure": {"cell": {"a": 7.651, "b": 4.408, "c": 14.629, "beta": 99.86}, "sites": [["Zr", "1a", 0, 0, 0], ["Zr", "1a", 0.2418, 0, 0.7486], ["Zr", "1a", 0.4896, 0, 0.4895], ["Zr", "1a", 0.7511, 0, 0.2488], ["Zr", "1b", 0.2361, 0.5, 0.2468], ["Zr", "1b", 0.4826, 0.5, 0.9946], ["Zr", "1b", 0.7398, 0.5, 0.7447], ["Zr", "1b", 0.9898, 0.5, 0.4891], ["Ni", "1a", 0.0559, 0, 0.1852], ["Ni", "1a", 0.3019, 0, 0.9342], ["Ni", "1a", 0.8049, 0, 0.43], ["Ni", "1b", 0.3021, 0.5, 0.4294], ["Pd", "1a", 0.5522, 0, 0.6812], ["Pd", "1b", 0.0531, 0.5, 0.682], ["Pd", "1b", 0.5551, 0.5, 0.1842], ["Pd", "1b", 0.8046, 0.5, 0.9346], ["Sn", "1a", 0.1186, 0, 0.3701], ["Sn", "1a", 0.3619, 0, 0.1207], ["Sn", "1a", 0.6102, 0, 0.8729], ["Sn", "1a", 0.8644, 0, 0.6132], ["Sn", "1b", 0.1211, 0.5, 0.8729], ["Sn", "1b", 0.3623, 0.5, 0.6129], ["Sn", "1b", 0.6169, 0.5, 0.3729], ["Sn", "1b", 0.8735, 0.5, 0.1239]], "relaxed_in": "r²SCAN", "starting_structure": "a calculated one from the Open Quantum Materials Database"}, "ground_state": {"method": "r²SCAN", "program": "dft", "energy_above_hull_meV_per_atom": 11, "band_gap_eV": 0.37, "band_gap_with_spin_orbit_eV": 0.36, "magnetic_order": "none"}, "run_times": {"this_property": ["HSE06 single point with band energies (24 atoms, 32 k-points, bands at 3 k-points): 69 s on 32 vCPUs (AMD EPYC).", "HSE06 single point with band energies (24 atoms, 8 k-points, bands at 1 k-point): 27 s on 16 vCPUs (AMD EPYC).", "HSE06+SOC single point with band energies (24 atoms, 8 k-points, bands at 1 k-point): 2.6 min on 32 vCPUs (AMD EPYC).", "Together these used 2.1 vCPU-hours."]}}